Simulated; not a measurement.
{"formula": "C11H13BrN2O2S2", "space_group": "P-1", "property": "refractive index and optical absorption", "method": {"name": "r²SCAN+rVV10 by independent particles, moved to HSE06's gap, without excitons, local fields, phonons or spin–orbit coupling", "program": "dft", "known_error": "In our tests on three crystals of molecules or rare-gas atoms the refractive index was 6 to 9% too high, partly because their relaxed cells are denser than the measured ones."}, "notes": ["Local fields, which are strong in a molecule or a molecular ion, would lower the index most along its bonds, and can halve the birefringence, though they hardly changed a carbonate's.", "The onsets rest on HSE06's gap, which is too narrow in such crystals, and leave out excitons, which lower a real edge and so take back much of that error, or reverse it. In our two tests, that gap lay 0.3 and 0.4 eV above the measured edge of absorption.", "Coordinates of k are in the reciprocal axes of the conventional cell.", "The remaining notes are on the crystal's structure and ground state.", "In a crystal of molecules, the gap in r²SCAN+rVV10 was typically 35 to 45% narrower than by G₀W₀ in our tests."], "structure": {"cell": {"a": 5.189, "b": 11.38, "c": 12.393, "alpha": 103.88, "beta": 101.03, "gamma": 103.59}, "sites": [["C", "2i", 0.0045, 0.261, 0.0698], ["C", "2i", 0.0318, 0.7235, 0.5313], ["C", "2i", 0.1351, 0.0784, 0.3633], ["C", "2i", 0.2193, 0.3399, 0.8995], ["C", "2i", 0.239, 0.229, 0.9239], ["C", "2i", 0.3309, 0.3743, 0.8142], ["C", "2i", 0.3703, 0.1511, 0.8607], ["C", "2i", 0.4119, 0.6598, 0.3338], ["C", "2i", 0.465, 0.0284, 0.1596], ["C", "2i", 0.4632, 0.3003, 0.751], ["C", "2i", 0.4789, 0.1872, 0.7763], ["H", "2i", 0.0575, 0.7892, 0.8707], ["H", "2i", 0.0603, 0.0963, 0.2824], ["H", "2i", 0.1086, -0.0224, 0.3497], ["H", "2i", 0.1422, 0.3554, 0.1184], ["H", "2i", 0.1194, 0.4, 0.9466], ["H", "2i", 0.1756, 0.7316, 0.9873], ["H", "2i", 0.1578, 0.5749, 0.4555], ["H", "2i", 0.2532, 0.9712, 0.1444], ["H", "2i", 0.3502, 0.1321, 0.4021], ["H", "2i", 0.4163, 0.5674, 0.3431], ["H", "2i", 0.4187, 0.8701, 0.2725], ["H", "2i", 0.4397, 0.9297, 0.7479], ["H", "2i", 0.4643, 0.1013, 0.117], ["O", "2i", 0.1438, 0.1876, 1.0056], ["O", "2i", 0.3811, 0.0466, 0.8927], ["N", "2i", 0.1675, 0.6682, 0.4626], ["N", "2i", 0.2927, 0.7271, 0.395], ["S", "2i", 0.067, 0.882, 0.5388], ["S", "2i", 0.151, 0.3565, 0.398], ["Br", "2i", 0.2868, 0.5263, 0.7847]], "relaxed_in": "r²SCAN+rVV10", "starting_structure": "a measured one from the Crystallography Open Database"}, "values": {"refractive_index_at_long_wavelengths": 1.93, "electronic_permittivity": 3.8, "refractive_index_at_589_nm": 2.08, "refractive_index_at_589_nm_by_polarisation": {"at 49° from a": 1.6, "at 9° from b": 2.03, "at 31° from c": 2.61}, "birefringence_at_long_wavelengths": 0.692, "birefringence_at_589_nm": 1.016, "abbe_number": 5.7, "onset_of_direct_absorption_at_1_per_μm_eV": 2.97, "onset_above_band_gap_eV": 0.03, "onset_of_direct_absorption_at_10_per_μm_eV": 3.01, "direct_absorption_at_589_nm_per_μm": 0, "efficiency_of_an_ideal_solar_cell_0.5_μm_thick_by_direct_absorption_percent": 4.9}, "ground_state": {"method": "r²SCAN+rVV10", "program": "dft", "energy_above_hull_meV_per_atom": 305, "magnetic_order": "none"}, "notes_on_the_results": {"notes": ["Every transition is moved up by 0.67 eV, which makes the least direct gap 2.97 eV, as in HSE06. The band gap in HSE06 is 2.94 eV, and without phonons nothing is absorbed between the two.", "The transition across r²SCAN+rVV10's least direct gap, at a point near k = (−0.44, 0.69, 0.25), is allowed: its Kane energy 2|p|²/m is 1.17 eV, as a mean over polarisations.", "Some polarisation reaches 1 per μm at 2.97 eV, and at 3.74 eV all of them do, a spread of 0.77 eV. The first polarisation lies at 35° from c and the last at 28° from a, 72° apart.", "Up to 10 eV, the mean ε₂, smoothed by 0.1 eV, has 5 peaks, of which the lowest in energy and the most prominent are 8.0 at 3.2 eV, 2.3 at 4.8 eV, 1.9 at 8.0 eV and 2.5 at 9.7 eV.", "The mean indices, the absorption, its onsets and the efficiency are from n and k averaged over the three principal polarisations, whose permittivities are the eigenvalues of the complex tensor. The electronic permittivity is the mean of those eigenvalues in the static limit, and so needn't be the mean index squared.", "Sunlight (AM1.5G) offers 2.2 mA/cm² above the band gap of 2.94 eV, of which a film 500 nm thick on a mirror, with no reflection at its front, absorbs 2.0. With only the radiative loss of a perfect absorber with that gap, a film's efficiency would be 4.9%.", "The remaining notes are on the crystal's structure and ground state.", "Its volume ends 6% smaller than in the measured structure from which it began. The calculation leaves out thermal and zero-point expansion."]}, "run_times": {"this_property": ["HSE06 single point with band energies (62 atoms, 20 k-points, bands at 9 k-points): 1.9 min on 32 vCPUs (Intel Xeon).", "r²SCAN+rVV10 single point with independent-particle optics (62 atoms, 30 k-points, 255 bands, k·p interpolation between the k-points): 47 s on 16 vCPUs (AMD EPYC).", "r²SCAN+rVV10 single point with independent-particle optics (62 atoms, 30 k-points, 1 k-point for the optics, 82 empty bands): 60 s on 16 vCPUs (Intel Xeon).", "Together these used 91 vCPU-minutes."]}}